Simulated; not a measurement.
{"formula": "CoC6N2H4Cl2", "space_group": "Pnma", "property": "a calculation that gave no result", "of": {"calculation": "magnetocrystalline anisotropy", "settings": {"functional": "r2SCAN", "self-consistent": false}}, "method": {"name": "magnetocrystalline anisotropy, for the crystal as relaxed in r²SCAN+rVV10", "program": "dft"}, "notes": ["The remaining notes are on the crystal's structure and ground state.", "Without a U, the gap in r²SCAN+rVV10 of a compound with moments on an open d shell can be several times too narrow.", "r²SCAN+rVV10 can choose the wrong magnetic order, or give one to a crystal that really has none."], "caution": "The crystal's structure or ground state is in some doubt; see the notes after the results.", "structure": {"cell": {"a": 16.088, "b": 3.535, "c": 14.158}, "sites": [["Co", "4c", 0.0218, 0.25, 0.1115], ["C", "4c", 0.1145, 0.25, 0.2921], ["C", "4c", 0.167, 0.25, 0.4537], ["C", "4c", 0.1816, 0.25, 0.3545], ["C", "4c", 0.2035, 0.25, 0.1643], ["C", "4c", 0.2626, 0.25, 0.3186], ["C", "4c", 0.2731, 0.25, 0.2217], ["N", "4c", 0.1558, 0.25, 0.5343], ["N", "4c", 0.1257, 0.25, 0.1986], ["H", "4c", 0.0509, 0.25, 0.3174], ["H", "4c", 0.2094, 0.25, 0.0882], ["H", "4c", 0.3154, 0.25, 0.3659], ["H", "4c", 0.3342, 0.25, 0.1902], ["Cl", "4c", 0.0468, 0.25, 0.8065], ["Cl", "4c", 0.4121, 0.25, 0.5135]], "relaxed_in": "r²SCAN+rVV10", "starting_structure": "a measured one from the Crystallography Open Database"}, "ground_state": {"method": "r²SCAN+rVV10", "program": "dft", "energy_above_hull_meV_per_atom": 253, "magnetic_order": "ferromagnetic", "kind_of_order_is_decided_in_this_method": false}, "notes_on_the_results": {"notes": ["The anisotropy is not settled, since the spins' response to spin–orbit coupling comes out unstable. An unstable response may be the method's fault, or the calculated collinear order may be no minimum.", "The remaining notes are on the crystal's structure and ground state.", "The crystal's relaxation moved far from the starting structure.", "The magnetic order is undecided, since the lowest states are too close to rank with confidence."]}, "run_times": {"this_calculation": ["r²SCAN single point with force-theorem magnetic anisotropy, stopped by an error, 3 runs (60 atoms, 24 k-points, spin-polarised): 3.5 to 5.8 min each on 16 vCPUs (AMD EPYC), summing to 13 min."]}}